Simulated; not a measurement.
{"formula": "Na14LiBa14N6", "space_group": "Fm-3m", "property": "surface energy and work function", "of": {"face": "(1 0 0)", "terminations": ["4 Na, with Ba at 0.79 Å beneath it as cut", "N, with 4 Ba at 0.80 Å beneath it as cut"]}, "method": {"name": "r²SCAN on a slab", "program": "dft", "known_error": "In our r²SCAN tests, work functions were 0.2 eV too low on average and up to 0.7 (37 faces of 16 crystals), and five elements' mean surface energies within 21% of measurement; compounds' are untested."}, "notes": ["The surface stress is rough: in our test on one face of a metal, it went from 0.8 to 1.9 N/m with the mesh and the thickness.", "The cut breaks 5.0 Na–Ba (4.17 Å), 2.5 Na–Na (3.66 Å) and 0.6 Ba–N (2.45 Å) bonds per nm², besides 15.0 Na–Ba (4.42 to 4.52 Å) contacts, for the two new faces together.", "The slab's two sides differ, so its energy and stress are their means, and any pair of numbers is in the order of the terminations.", "The slab is bare and stoichiometric. A learned potential (PET-OMat) chose its cut and starting positions, from which r²SCAN relaxed it, with its middle held. A reconstruction may have been missed, and no other thickness was tried."], "caution": "Some of these results are doubtful; see the notes after them.", "structure": {"cell": {"a": 17.907}, "sites": [["Na", "24d", 0, 0.25, 0.25], ["Na", "32f", 0.3272, 0.3272, 0.3272], ["Li", "4a", 0, 0, 0], ["Ba", "24e", 0.2832, 0, 0], ["Ba", "32f", 0.1019, 0.1019, 0.1019], ["N", "24e", 0.1464, 0, 0]], "relaxed_in": "r²SCAN", "starting_structure": "a calculated one from the Materials Project", "slab": {"atoms": 70, "thickness_A": 17.9, "surface_cell": {"a": 12.66, "b": 12.66, "gamma": 90.0}}}, "values": {"mean_surface_energy_J_per_m2": 0.26, "work_function_eV": [2.58, 2.05], "mean_tensile_surface_stress_averaged_over_directions_N_per_m": 0.2, "outer_atoms_move_out_from_slab_middle_A": [{"Na": -0.19}, {"N": -0.42}]}, "ground_state": {"method": "r²SCAN", "program": "dft", "energy_above_hull_meV_per_atom": 0, "magnetic_order": "none"}, "notes_on_the_results": {"notes": ["The atoms of so soft a crystal can stay where the learned potential left them, with forces under the limit, so the outer atoms' moves are unsure.", "Another cut of this face gives 0.27 J/m², as the mean of its two sides."]}, "run_times": {"this_property": ["The learned potential PET-OMat, first guess at the structure, which DFT may not use (35 atoms): 9 s on 4 vCPUs (Intel Xeon).", "The learned potential PET-OMat, screening and relaxations of candidate slabs, 3 runs (at most 112 atoms): from 64 s (1 face) to 4.9 min (8 faces) on 16 vCPUs (AMD EPYC), summing to 7.3 min.", "r²SCAN relaxation in a fixed cell, 6 runs (9 k-points, cell with vacuum): from 83 s (70 atoms, 4 steps) to 5.1 min (70 atoms, 6 steps) on 16 vCPUs (Intel Xeon), summing to 17 min.", "r²SCAN single point, 9 runs: from 47 s (35 atoms, 25 k-points, cell with vacuum) to 7.0 min (35 atoms, 220 k-points) on 16 vCPUs (Intel Xeon), summing to 28 min.", "Together these used 14 vCPU-hours.", "These runs were for 6 cuts of its faces together."]}}